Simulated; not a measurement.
{"formula": "ZnInGaBr4", "space_group": "P2_1/m", "property": "relaxed structure and formation energy", "method": {"name": "r²SCAN+rVV10", "program": "dft"}, "notes": ["A learned potential took the relaxation's first steps, and DFT finished it. No distortion of lower symmetry was looked for, except any that an order of spins or orbitals brings, so the crystal may be unstable against one.", "The hull is built from a list of measured and predicted phases of these elements, in the same method. Most of those were relaxed by a learned potential and then loosely by DFT, which in a few left the potential's cell as it was.", "A label such as Br1 counts that element's sites, in the structure's order.", "The formation energy is relative to hcp Zn, fcc In, α-Ga and solid Br₂.", "Our list of phases has no other structure of this formula, so none was compared.", "The gap of a halide in r²SCAN+rVV10 is typically 25 to 35% too narrow, by our tests."], "values": {"formation_energy_eV_per_atom": -0.773, "energy_above_hull_meV_per_atom": 63, "cohesive_energy_eV_per_atom": 2.67, "band_gap_eV": 2.99, "gap_is_direct": true, "least_direct_gap_eV": 2.99, "density_g_per_cm3": 4.43, "volume_Å3_per_atom": 30.49, "magnetic_order": "none", "dimensions_of_bonding": 3, "is_polar": false, "nearest_neighbours_Å": {"Zn–Br": 2.4, "Ga–Br": 3.02, "In–Br": 3.27}, "neighbours": {"Zn": "4 Br at 2.40 Å [ZnBr₄ tetrahedron, angles 103 to 111°]", "In": "8 Br (6 at 3.27 to 3.32 and 2 at 3.81 Å) and 1 Zn at 3.82 Å [1 more Br at 4.46 Å]", "Ga": "6 Br at 3.02 to 3.30 Å [distorted GaBr₆ trigonal prism; 2 more Br at 3.84 Å]", "Br1": "1 Zn at 2.40 Å, 1 Ga at 3.02 Å and 3 In (1 at 3.32 and 2 at 3.81 Å)", "Br2": "1 Zn at 2.40 Å, 1 Ga at 3.03 Å and 1 In at 3.27 Å", "Br3": "1 Zn at 2.40 Å, 2 Ga at 3.28 and 3.30 Å and 2 In at 3.30 and 3.32 Å"}, "shortest_distances_of_other_pairs_Å": {"Zn–Ga": 3.66}, "lowest_mixture_of_other_formulas": [{"formula": "ZnBr2", "space_group": "I4_1/acd", "share_of_atoms": 0.429, "formation_energy_eV_per_atom": -1.011, "structure_is_from": "the Materials Project"}, {"formula": "InGaBr3", "space_group": "P2_1/c", "share_of_atoms": 0.357, "formation_energy_eV_per_atom": -0.829, "structure_is_from": "OQMD"}, {"formula": "InBr", "space_group": "Cmcm", "share_of_atoms": 0.143, "formation_energy_eV_per_atom": -0.741, "structure_is_from": "the Materials Project"}, {"formula": "Ga", "share_of_atoms": 0.071}], "energy_above_that_mixture_meV_per_atom": 63}, "structure": {"cell": {"a": 6.903, "b": 7.276, "c": 8.977, "beta": 108.84}, "sites": [["Zn", "2e", 0.2109, 0.25, 0.3015], ["In", "2e", 0.7439, 0.25, 0.9299], ["Ga", "2e", 0.7703, 0.25, 0.4479], ["Br", "2e", 0.4248, 0.25, 0.1379], ["Br", "2e", 0.4132, 0.25, 0.5744], ["Br", "4f", -0.0183, 0.5085, 0.2399]], "relaxed_in": "r²SCAN+rVV10", "before_relaxation": {"source": "a calculated one from the Alexandria database", "space_group": "P2_1/m", "cell": {"a": 7.37, "b": 7.571, "c": 8.899, "beta": 107.83}, "sites": [["Zn", "2e", 0.2308, 0.25, 0.3084], ["In", "2e", 0.7566, 0.25, 0.9407], ["Ga", "2e", 0.7623, 0.25, 0.451], ["Br", "2e", 0.4278, 0.25, 0.1344], ["Br", "2e", 0.4318, 0.25, 0.582], ["Br", "4f", 0.0132, 0.5026, 0.2529]]}}, "notes_on_the_results": {"notes": ["Through its 4 Br, Zn shares edges with 3 In and 2 Ga, and corners with 2 In and 2 Ga. Through its 8 Br, In shares faces with 2 Ga, edges with 3 Zn and 4 In, and corners with 2 Zn, 2 In and 6 Ga. Through its 6 Br, Ga shares faces with 2 In, edges with 2 Zn and 2 Ga, and corners with 2 Zn and 6 In.", "No moments survive from a start with parallel spins.", "The band gap is direct, at the zone-boundary point k = (0.5, 0, 0). Here k is in the reciprocal axes of the conventional cell."], "on_the_method": {"known_error": "On compounds with a large volume per atom in our tests, it missed measured formation enthalpies by 0.06 eV per atom and volumes by 1.7% on average. Its competing phases and elements may have used any of our builds. Put on one zero, their energies agreed within 0.13 meV per atom in nine of ten, but about one magnetic run in fifty ended in another state."}}, "run_times": {"relaxation_and_ground_state": ["The learned potential PET-MAD, first guess at the structure, which DFT may not use (14 atoms): 10 s on 4 vCPUs (AMD EPYC).", "r²SCAN+rVV10 single point (14 atoms, 24 k-points, spin-polarised): 31 s on 4 vCPUs (Intel Xeon).", "r²SCAN+rVV10 relaxation, 2 runs (14 atoms): 16 s (96 k-points, 2 steps) and 26 s (24 k-points, 11 steps) on 16 vCPUs (Intel Xeon).", "r²SCAN+rVV10 single point with band energies, 3 runs (14 atoms, 24 k-points): from 7 s (bands at 22 k-points) to 23 s (bands at 77 k-points) on 16 vCPUs (Intel Xeon), summing to 37 s.", "Together these used 24 vCPU-minutes."]}}